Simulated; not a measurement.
{"formula": "Ge3Si13", "space_group": "P1", "property": "band gap under pressure", "method": {"name": "r²SCAN, from cells of slightly less and more volume with the shape and atoms relaxed, at 0 K", "program": "dft", "known_error": "In our tests of r²SCAN on nine mostly stiff crystals without moments, the gap's dE/d ln V was on average 1.0 eV from the measured one and its dE/dP 7 meV per GPa, though a soft crystal's error per GPa can be many times that."}, "values": {"gap_slope_with_pressure_meV_per_GPa": -17.5, "gap_slope_with_log_volume_eV": 1.62, "least_direct_gap_slope_with_log_volume_eV": 1.71, "hydrostatic_bulk_modulus_GPa": 92.4}, "structure": {"cell": {"a": 6.714, "b": 8.667, "c": 12.257, "alpha": 106.43, "beta": 90, "gamma": 104.97}, "sites": [["Ge", "1a", 0, 0, 0], ["Ge", "1a", 0.0032, 0.497, 0.2536], ["Ge", "1a", 0.1283, 0.8701, 0.1274], ["Ge", "1a", 0.1905, 0.0639, 0.3193], ["Ge", "1a", 0.3793, 0.6246, 0.8759], ["Ge", "1a", 0.8143, 0.4341, 0.9385], ["Si", "1a", 0.0653, 0.1853, 0.6891], ["Si", "1a", 0.0655, 0.6875, 0.4431], ["Si", "1a", 0.13, 0.3708, 0.8758], ["Si", "1a", 0.1901, 0.5599, 0.5647], ["Si", "1a", 0.2516, 0.7503, 0.7496], ["Si", "1a", 0.2558, 0.2512, 0.0017], ["Si", "1a", 0.3173, 0.9346, 0.4436], ["Si", "1a", 0.3197, 0.4359, 0.189], ["Si", "1a", 0.3789, 0.1247, 0.6286], ["Si", "1a", 0.4431, 0.3147, 0.3156], ["Si", "1a", 0.4449, 0.8107, 0.0662], ["Si", "1a", 0.5025, 0.9987, 0.7522], ["Si", "1a", 0.5033, 0.4998, 0.5024], ["Si", "1a", 0.5612, 0.1819, 0.9396], ["Si", "1a", 0.566, 0.6866, 0.1912], ["Si", "1a", 0.6273, 0.3732, 0.626], ["Si", "1a", 0.6268, 0.8721, 0.3786], ["Si", "1a", 0.6854, 0.0616, 0.0664], ["Si", "1a", 0.6932, 0.5614, 0.8108], ["Si", "1a", 0.7492, 0.2452, 0.2538], ["Si", "1a", 0.7527, 0.7488, 0.5031], ["Si", "1a", 0.8139, 0.937, 0.6888], ["Si", "1a", 0.8719, 0.123, 0.3798], ["Si", "1a", 0.8734, 0.6217, 0.1282], ["Si", "1a", 0.9395, 0.8102, 0.8105], ["Si", "1a", 0.9394, 0.3113, 0.5655]], "relaxed_in": "r²SCAN", "starting_structure": "a calculated one from the Open Quantum Materials Database"}, "ground_state": {"method": "r²SCAN", "program": "dft", "energy_above_hull_meV_per_atom": 5, "band_gap_eV": 0.75, "magnetic_order": "none"}, "notes_on_the_results": {"notes": ["With 2% less and more volume (steps of 0.02 in ln V), and the shape and atoms relaxed, the pressure changes by +1.93 and −1.77 GPa, which is a bulk modulus of 92.4 GPa. Each 1% of volume changes a by 0.33%, b by 0.33% and c by 0.33%, and the angles too.", "The r²SCAN gap changes by −33 meV when squeezed and by +32 meV when stretched, so dE/d ln V is 1.62 eV and dE/dP is −17.5 meV per GPa.", "The least direct gap changes by −35 meV when squeezed and by +33 meV when stretched, so its dE/d ln V is 1.71 eV and its dE/dP is −18.5 meV per GPa.", "The remaining notes are on the crystal's structure and ground state.", "At its size, the gap in r²SCAN is typically 20 to 40% too narrow, by our tests, and can be under half the real one."]}, "run_times": {"this_property": ["r²SCAN relaxation in a fixed cell, 9 runs (32 atoms, 64 k-points): from 37 s (1 step) to 85 s (4 steps) on 16 vCPUs (AMD EPYC), summing to 10 min.", "r²SCAN single point with band energies, 3 runs (32 atoms, 40 k-points): from 38 s (bands at 45 k-points) to 43 s (bands at 48 k-points) on 16 vCPUs (AMD EPYC), summing to 2.0 min.", "Together these used 3.3 vCPU-hours."]}}